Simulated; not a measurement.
{"formula": "Sr2BiGaO6", "space_group": "I4/m", "property": "Bader charges", "method": {"name": "r²SCAN, with Bader's analysis of the density", "program": "our DFT code", "known_error": "In our tests on over 100 crystals, our DFT code's and VASP's mean charges of an element differed by 0.01 e in the median, and by about 0.3 e at most, in perchlorates, where our DFT code's match a calculation with all the electrons."}, "notes": ["A Bader charge is not an oxidation state: in a salt it's usually smaller, and in an alloy it also counts how the atoms share the space.", "Our own script averages the atoms' charges, and gives any maximum of the density on a bond between two like atoms of a non-metal or metalloid to those atoms.", "The values leave out spin–orbit coupling."], "structure": {"cell": {"a": 5.623, "c": 8.225}, "sites": [["Sr", "4d", 0, 0.5, 0.25], ["Bi", "2a", 0, 0, 0], ["Ga", "2b", 0, 0, 0.5], ["O", "4e", 0, 0, 0.2544], ["O", "8h", 0.2058, 0.3096, 0]], "relaxed_in": "r²SCAN", "starting_structure": "a calculated one from the Alexandria database"}, "values": {"mean_charges_e": {"Sr": 1.63, "Bi": 2.59, "Ga": 2.03, "O": -1.31}, "mean_basin_volumes_Å3": {"Sr": 16.1, "Bi": 11.9, "Ga": 6.9, "O": 13.2}}, "ground_state": {"method": "r²SCAN", "program": "our DFT code", "energy_above_hull_meV_per_atom": 22, "magnetic_order": "none"}, "notes_on_the_results": {"notes": ["The remaining notes are on the crystal's structure and ground state.", "At its size, the gap in r²SCAN is typically 20 to 40% too narrow, by our tests, and can be under half the real one."]}, "run_times": {"this_property": ["Our DFT code, r²SCAN single point with Bader charges (10 atoms, 300 k-points): 15 s on 4 vCPUs (AMD EPYC)."]}}